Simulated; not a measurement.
{"material": "amorphous SiO₂/largely crystalline HfO₂ with an oxide layer of 75% Zr and 25% La", "family": "dipole layers between amorphous silica and largely crystalline hafnia", "design": {"dopant": "La", "codopant": "Zr", "share": 75}, "added_cations_1e14_per_cm2": {"La": 1.81, "Zr": 5.44}, "method": "Learned potentials made this structure. NEP89 quenched the two films, and PET-MAD relaxed them, and then, with every mass set to 25 u, melted the middle of the stack at 5000 K, held it at 3200 K for 4.5 ps, cooled it to 1400 K in 9 ps and then to 100 K, and relaxed it. r²SCAN at 500 eV (PAW, Γ point, dipole correction) then relaxed it for up to 12 steps, towards 0.12 eV/Å. Atoms tagged 0 stayed where the potentials put them, and those tagged 2 moved as one body. The undoped stacks' and crystalline oxides' values were calculated beforehand in the DFT code, with the same PAW files. A threshold shift is the vacuum step of a blank, which is the same stack with a layer of HfO₂, less this stack's.", "check_against_measurements": "This method missed its check: for six elements, differences between mean shifts were 0.32 V off, where 0.25 was allowed and predicting no change gives 0.44. That supports a large change's direction, and not its size. The other quantities are unchecked. No measured shift was compared for Zr.", "limits": "There is no silicon channel, gate metal or fixed charge, and the layer was put at the interface by hand. The potentials have no explicit long-range electrostatics. PET-MAD's energies favour large dipoles more than r²SCAN's do, so it probably exaggerates differences between layers. The slab's free faces can set its gap. The melt's height is fixed by an assumed volume for each oxide, which the added thickness mostly repeats.", "note": "This is one small glass. Its step scatters from glass to glass by 0.6 to 1.2 V, depending on the layer, so only the mean of many is a prediction. A state's shares are as the DFT code divides it among the atoms, and another division would give other shares.", "zero_of_the_shifts": "The blank only adds HfO₂ to HfO₂, which should shift nothing, yet its vacuum step lies 0.26 ± 0.05 V from that of the stack with no layer, for an unknown cause. So the zero of these shifts is unsure by about that much, and those from the blank were mostly more negative than the measured ones. This layer's mean shift is negative from the blank and positive from the stack with no layer, so the calculation doesn't show which way it moves a threshold.", "threshold_shift_of_all_cells_V": {"mean": -0.254, "standard_error": 0.067, "cells": 128, "mean_from_the_stack_with_no_layer": 0.01}, "r2SCAN": {"vacuum_step_hafnia_less_silica_eV": -1.749, "slab_gap_eV": 4.167, "highest_filled_state_shares": {"O": 0.94, "Si": 0.02, "Hf": 0.01, "Zr": 0.0, "La": 0.03}, "lowest_empty_state_shares": {"O": 0.4, "Si": 0.0, "Hf": 0.56, "Zr": 0.03, "La": 0.0}, "threshold_shift_V": 0.751, "largest_force_left_eV_per_angstrom": 0.061, "dopants": {"La": {"effective_coordination_number": 5.87, "oxygen_bond_angstrom": 2.461, "share_of_its_oxygens_on_Si": 0.36, "share_of_its_oxygens_on_Hf": 0.73}, "Zr": {"effective_coordination_number": 5.09, "oxygen_bond_angstrom": 2.067, "share_of_its_oxygens_on_Si": 0.42, "share_of_its_oxygens_on_Hf": 0.58}}, "Si_O_Si_bridges": 40, "oxygens_on_one_Si": 16, "O_O_bonds": 0}, "structure_from_the_learned_potentials": {"cell_angstrom": [10.5, 10.5, 29.0], "elements": "O O Si Si Si Si O Si O O O Si O O O O O O O O Si Si Si Si O O O O O O O Si O O O O O O Si O Si O O O Si Si Si Si O O Si Si Si O O O Si O O O O O O Si Si Si O O O O O O Hf O O O Hf O Hf O O Hf Hf O Hf O O O O Hf O Hf Hf O O O O O O O O O O O O O O O O Hf O O Hf Hf O Hf O O O O Hf Hf Hf O Hf Hf Hf Hf O O O O O O Hf O O O O Hf Hf O O Hf O Zr O Zr O O La O O O O Zr O O Zr O O O O Zr O La Zr", "tags": "01000011111001110101001001000010001001101101101111101111101100010011000011211122222122212221112211222121211111121222211212121221121122211211212111111111111111111111111", "positions_angstrom": [[1.488, 1.186, 6.873], [3.236, 1.242, 9.878], [5.208, 3.607, 6.217], [2.001, 6.512, 8.438], [0.108, 1.765, 7.568], [2.524, 10.424, 6.647], [2.562, 3.44, 10.72], [9.598, 1.62, 11.395], [7.077, 9.562, 10.812], [5.31, 10.197, 12.697], [9.009, 1.092, 12.803], [10.142, 4.735, 7.868], [2.964, 9.984, 8.166], [9.532, 8.904, 10.872], [4.643, 9.591, 10.156], [2.119, 0.779, 14.73], [0.076, 7.246, 5.074], [1.117, 8.96, 15.754], [6.92, 10.474, 6.086], [5.545, 7.678, 11.825], [5.449, 0.636, 6.42], [6.545, 5.991, 6.359], [3.661, 4.531, 11.189], [3.738, 6.014, 6.082], [5.057, 3.62, 7.834], [6.754, 3.898, 9.802], [7.717, 6.801, 5.603], [5.443, 2.107, 5.74], [2.614, 6.814, 5.25], [1.752, 9.341, 5.715], [2.029, 7.084, 9.913], [5.653, 4.68, 8.897], [9.348, 0.839, 7.058], [1.266, 7.563, 7.442], [9.085, 7.7, 13.313], [9.539, 5.99, 7.047], [3.376, 6.123, 7.667], [3.026, 9.148, 14.0], [8.201, 4.292, 10.441], [9.103, 8.836, 6.188], [5.612, 9.255, 11.416], [0.718, 2.012, 9.064], [10.342, 3.314, 7.087], [0.362, 9.71, 13.286], [8.671, 0.821, 14.387], [9.23, 7.217, 6.003], [2.543, 5.273, 14.796], [1.566, 9.73, 14.409], [4.469, 5.16, 9.89], [9.111, 4.602, 9.134], [1.851, 2.05, 10.255], [4.172, 0.146, 9.045], [1.463, 6.387, 11.281], [8.975, 3.124, 11.277], [7.753, 5.345, 11.667], [0.965, 7.618, 12.188], [10.146, 8.538, 12.377], [7.96, 9.428, 8.283], [9.877, 3.674, 15.143], [8.987, 0.766, 10.12], [6.523, 4.466, 5.791], [3.907, 4.44, 5.654], [3.986, 0.092, 5.9], [8.402, 9.743, 9.949], [1.427, 7.761, 5.825], [8.323, 10.082, 6.856], [9.993, 1.029, 15.299], [2.826, 5.733, 11.897], [5.176, 6.732, 5.892], [1.083, 5.178, 8.478], [6.45, 5.825, 8.009], [5.37, 0.556, 8.039], [5.61, 9.472, 17.88], [7.522, 10.379, 18.27], [7.571, 4.193, 22.104], [1.966, 3.871, 14.231], [7.626, 6.745, 19.832], [0.599, 0.323, 18.34], [7.572, 7.974, 23.483], [0.576, 6.727, 21.902], [4.071, 4.199, 22.114], [5.822, 5.31, 22.387], [4.069, 7.977, 23.489], [5.809, 5.588, 20.311], [5.822, 0.066, 22.396], [0.571, 4.198, 22.113], [9.321, 1.428, 23.876], [3.993, 0.29, 18.308], [2.32, 1.433, 23.883], [4.071, 2.729, 23.507], [5.821, 1.43, 23.873], [4.17, 7.028, 19.734], [0.584, 6.801, 19.765], [1.259, 6.285, 14.844], [2.321, 9.125, 23.92], [2.321, 3.878, 23.926], [5.771, 0.333, 20.202], [9.086, 8.536, 16.758], [9.318, 3.873, 23.925], [0.574, 9.452, 22.103], [4.064, 1.48, 21.92], [4.415, 5.699, 18.218], [2.32, 6.683, 23.867], [5.866, 2.84, 20.132], [7.57, 1.475, 21.918], [7.493, 5.476, 18.303], [2.349, 0.345, 20.304], [4.583, 2.142, 14.634], [9.418, 5.622, 20.282], [7.472, 1.489, 19.694], [7.985, 9.856, 14.573], [4.059, 6.728, 21.903], [9.426, 9.6, 18.438], [0.573, 7.975, 23.488], [5.823, 9.121, 23.915], [2.321, 0.071, 22.401], [7.571, 9.448, 22.097], [2.374, 8.091, 20.124], [2.172, 2.847, 19.728], [4.069, 9.452, 22.104], [0.31, 7.26, 16.409], [0.571, 2.728, 23.508], [4.09, 1.69, 19.791], [9.322, 6.678, 23.855], [0.494, 1.716, 19.815], [9.321, 5.309, 22.387], [2.321, 5.315, 22.392], [5.876, 4.217, 18.647], [9.166, 8.067, 19.679], [5.824, 3.875, 23.926], [3.856, 8.29, 18.043], [0.705, 8.254, 18.254], [5.819, 6.681, 23.854], [0.573, 1.48, 21.921], [7.571, 2.726, 23.504], [2.342, 5.551, 20.012], [9.274, 0.312, 20.254], [9.32, 9.118, 23.913], [4.16, 3.088, 18.194], [0.957, 2.452, 15.335], [9.323, 0.065, 22.396], [5.431, 0.133, 16.093], [7.569, 6.722, 21.9], [2.48, 4.322, 18.247], [6.61, 6.358, 14.428], [5.057, 6.098, 16.06], [0.288, 5.319, 11.37], [2.328, 9.547, 18.713], [6.133, 7.926, 16.48], [5.904, 4.35, 16.383], [9.22, 4.127, 17.336], [6.021, 8.033, 19.421], [7.05, 2.586, 17.905], [9.346, 2.697, 19.319], [0.762, 1.631, 11.449], [7.9, 7.956, 15.166], [1.16, 3.085, 17.214], [9.169, 6.315, 15.687], [5.985, 2.239, 15.972], [7.551, 1.922, 14.89], [4.879, 4.273, 12.22], [0.635, 5.727, 17.936], [3.999, 5.927, 14.319], [4.301, 0.186, 14.336], [3.018, 5.126, 16.368], [9.811, 5.258, 13.432], [5.95, 5.925, 12.59]]}, "structure_after_r2SCAN": {"cell_angstrom": [10.5, 10.5, 29.0], "elements": "O O Si Si Si Si O Si O O O Si O O O O O O O O Si Si Si Si O O O O O O O Si O O O O O O Si O Si O O O Si Si Si Si O O Si Si Si O O O Si O O O O O O Si Si Si O O O O O O Hf O O O Hf O Hf O O Hf Hf O Hf O O O O Hf O Hf Hf O O O O O O O O O O O O O O O O Hf O O Hf Hf O Hf O O O O Hf Hf Hf O Hf Hf Hf Hf O O O O O O Hf O O O O Hf Hf O O Hf O Zr O Zr O O La O O O O Zr O O Zr O O O O Zr O La Zr", "tags": "01000011111001110101001001000010001001101101101111101111101100010011000011211122222122212221112211222121211111121222211212121221121122211211212111111111111111111111111", "positions_angstrom": [[1.488, 1.186, 6.873], [3.233, 1.207, 9.909], [5.208, 3.607, 6.217], [2.001, 6.512, 8.438], [0.108, 1.765, 7.568], [2.524, 10.424, 6.647], [2.551, 3.449, 10.615], [9.614, 1.615, 11.324], [7.219, 9.343, 10.764], [5.568, 10.219, 12.545], [9.051, 1.034, 12.701], [10.142, 4.735, 7.868], [2.964, 9.984, 8.166], [9.722, 8.937, 10.69], [4.722, 9.586, 10.101], [2.301, 0.697, 14.512], [0.076, 7.246, 5.074], [1.467, 8.824, 15.467], [6.92, 10.474, 6.086], [5.515, 7.644, 11.731], [5.449, 0.636, 6.42], [6.545, 5.991, 6.359], [3.684, 4.456, 11.149], [3.738, 6.014, 6.082], [5.057, 3.62, 7.834], [6.741, 3.803, 9.733], [7.717, 6.801, 5.603], [5.443, 2.107, 5.74], [2.614, 6.814, 5.25], [1.752, 9.341, 5.715], [2.156, 7.078, 9.897], [5.653, 4.68, 8.897], [9.348, 0.839, 7.058], [1.266, 7.563, 7.442], [9.184, 7.764, 13.091], [9.539, 5.99, 7.047], [3.376, 6.123, 7.667], [3.215, 9.144, 13.571], [8.165, 4.241, 10.364], [9.103, 8.836, 6.188], [5.716, 9.194, 11.31], [0.708, 1.995, 9.062], [10.342, 3.314, 7.087], [0.484, 9.758, 13.118], [8.779, 0.835, 14.298], [9.23, 7.217, 6.003], [2.747, 5.225, 14.44], [1.782, 9.658, 14.121], [4.507, 5.188, 9.908], [9.096, 4.579, 9.1], [1.854, 2.034, 10.228], [4.172, 0.146, 9.045], [1.566, 6.404, 11.254], [8.988, 3.124, 11.233], [7.722, 5.333, 11.522], [1.112, 7.676, 12.104], [10.284, 8.583, 12.206], [7.96, 9.428, 8.283], [10.132, 3.615, 14.744], [8.966, 0.774, 10.065], [6.523, 4.466, 5.791], [3.907, 4.44, 5.654], [3.986, 0.092, 5.9], [8.48, 9.715, 9.884], [1.427, 7.761, 5.825], [8.323, 10.082, 6.856], [10.126, 1.024, 15.179], [2.881, 5.672, 11.89], [5.176, 6.732, 5.892], [1.083, 5.178, 8.478], [6.45, 5.825, 8.009], [5.37, 0.556, 8.039], [5.84, 9.501, 17.618], [7.798, 10.351, 17.867], [7.814, 4.109, 21.679], [2.331, 3.739, 13.988], [7.863, 6.696, 19.421], [0.853, 0.255, 17.918], [7.815, 7.89, 23.058], [0.819, 6.643, 21.476], [4.314, 4.114, 21.688], [6.065, 5.225, 21.962], [4.312, 7.892, 23.064], [6.058, 5.521, 19.917], [6.065, -0.019, 21.97], [0.814, 4.114, 21.688], [9.564, 1.344, 23.451], [4.16, 0.249, 17.913], [2.563, 1.348, 23.458], [4.314, 2.644, 23.082], [6.064, 1.346, 23.448], [4.404, 6.991, 19.358], [0.801, 6.722, 19.362], [1.415, 6.163, 14.456], [2.564, 9.041, 23.495], [2.564, 3.793, 23.501], [5.999, 0.226, 19.7], [9.389, 8.487, 16.357], [9.561, 3.789, 23.5], [0.817, 9.368, 21.678], [4.307, 1.395, 21.495], [4.614, 5.625, 17.891], [2.563, 6.598, 23.442], [6.076, 2.752, 19.759], [7.813, 1.391, 21.493], [7.7, 5.43, 17.901], [2.563, 0.269, 19.892], [4.724, 2.112, 14.347], [9.641, 5.553, 19.866], [7.741, 1.442, 19.278], [8.059, 9.894, 14.477], [4.302, 6.644, 21.478], [9.683, 9.551, 18.019], [0.816, 7.891, 23.063], [6.066, 9.037, 23.49], [2.564, -0.013, 21.976], [7.814, 9.364, 21.672], [2.612, 8.025, 19.729], [2.438, 2.78, 19.338], [4.313, 9.368, 21.678], [0.534, 7.137, 16.042], [0.814, 2.644, 23.083], [4.293, 1.634, 19.375], [9.566, 6.594, 23.43], [0.754, 1.637, 19.39], [9.564, 5.224, 21.962], [2.564, 5.231, 21.967], [6.101, 4.17, 18.305], [9.383, 8.009, 19.257], [6.067, 3.79, 23.501], [4.113, 8.232, 17.658], [0.93, 8.164, 17.881], [6.062, 6.597, 23.429], [0.816, 1.396, 21.496], [7.814, 2.642, 23.079], [2.556, 5.474, 19.627], [9.544, 0.242, 19.843], [9.563, 9.034, 23.488], [4.412, 3.013, 17.752], [1.18, 2.39, 15.003], [9.566, -0.019, 21.971], [5.618, 0.143, 15.832], [7.813, 6.637, 21.474], [2.698, 4.277, 17.862], [6.782, 6.335, 14.189], [5.243, 6.132, 15.816], [0.353, 5.384, 11.266], [2.546, 9.456, 18.29], [6.364, 7.926, 16.223], [6.059, 4.352, 16.059], [9.38, 4.016, 16.918], [6.243, 7.976, 19.089], [7.302, 2.58, 17.566], [9.587, 2.616, 18.934], [0.777, 1.641, 11.431], [8.056, 7.962, 14.908], [1.383, 3.024, 16.867], [9.335, 6.229, 15.407], [6.062, 2.26, 15.723], [7.716, 2.01, 14.744], [4.901, 4.126, 12.141], [0.852, 5.639, 17.554], [4.216, 5.95, 14.037], [4.47, 0.162, 14.1], [3.203, 5.19, 16.036], [9.686, 5.23, 13.18], [5.877, 5.883, 12.47]]}, "run_times": ["melt and quench of 2 cells with the learned potential PET-MAD, 64 runs (167 atoms): 2,457 to 5,868 s each on 4 vCPUs (AMD EPYC, Intel Xeon).", "r²SCAN relaxation, 128 runs (167 atoms): 83 to 925 s each on 16 vCPUs (AMD EPYC, Intel Xeon).", "HSE06 single point, 4 runs (167 atoms): 431 to 597 s each on 16 vCPUs (AMD EPYC)."]}